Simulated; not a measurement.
{"material": "amorphous SiO₂/largely crystalline HfO₂ with an oxide layer of 50% Al and 50% Dy", "family": "dipole layers between amorphous silica and largely crystalline hafnia", "design": {"dopant": "Al", "codopant": "Dy", "share": 50}, "added_cations_1e14_per_cm2": {"Al": 3.63, "Dy": 3.63}, "method": "Learned potentials made this structure. NEP89 quenched the two films, and PET-MAD relaxed them, and then, with every mass set to 25 u, melted the middle of the stack at 5000 K, held it at 3200 K for 4.5 ps, cooled it to 1400 K in 9 ps and then to 100 K, and relaxed it. r²SCAN in our DFT code at 500 eV (PAW, Γ point, dipole correction) then relaxed it for up to 12 steps, towards 0.12 eV/Å. Atoms tagged 0 stayed where the potentials put them, and those tagged 2 moved as one body. The undoped stacks' and crystalline oxides' values were calculated beforehand in our DFT code, with the same PAW files. A threshold shift is the vacuum step of a blank, which is the same stack with a layer of HfO₂, less this stack's. The learned potential is poor for open 4f shells, so it melted Y in place of Dy, and only the DFT relaxation tells the two apart. There Dy is trivalent, with its 4f electrons held in the core, so their levels are left out of the gap.", "check_against_measurements": "This method missed its check: for six elements, differences between mean shifts were 0.32 V off, where 0.25 was allowed and predicting no change gives 0.44. That supports a large change's direction, and not its size. The other quantities are unchecked. Measured with Al alone, in other stacks: +40 mV for each 10¹⁴/cm² (Suarez-Segovia et al., IEEE Electron Device Letters), and +0.12 V for 0.56 nm of its oxide (Zheng et al., IEEE Transactions on Electron Devices, 2022). Measured with Dy alone, in other stacks: about −0.25 V from a 1 nm cap, of which an unknown share reached the interface (Van Elshocht et al., Journal of Vacuum Science and Technology B 27, 209, 2009).", "limits": "There is no silicon channel, gate metal or fixed charge, and the layer was put at the interface by hand. The potentials have no explicit long-range electrostatics. PET-MAD's energies favour large dipoles more than r²SCAN's do, so it probably exaggerates differences between layers. The slab's free faces can set its gap. The melt's height is fixed by an assumed volume for each oxide, which the added thickness mostly repeats.", "note": "This is one small glass. Its step scatters from glass to glass by 0.6 to 1.2 V, depending on the layer, so only the mean of many is a prediction. A state's shares are as our DFT code divides it among the atoms, and another division would give other shares.", "caution": "Some of these results are doubtful; see the notes after them.", "zero_of_the_shifts": "The blank only adds HfO₂ to HfO₂, which should shift nothing, yet its vacuum step lies 0.26 ± 0.05 V from that of the stack with no layer, for an unknown cause. So the zero of these shifts is unsure by about that much, and those from the blank were mostly more negative than the measured ones. This layer's mean shift is negative from the blank and positive from the stack with no layer, so the calculation doesn't show which way it moves a threshold.", "threshold_shift_of_all_cells_V": {"mean": -0.203, "standard_error": 0.077, "cells": 127, "mean_from_the_stack_with_no_layer": 0.067}, "r2SCAN": {"vacuum_step_hafnia_less_silica_eV": -0.698, "slab_gap_eV": 4.46, "highest_filled_state_shares": {"O": 0.95, "Si": 0.0, "Hf": 0.02, "Al": 0.01, "Dy": 0.01}, "lowest_empty_state_shares": {"O": 0.41, "Si": 0.0, "Hf": 0.59, "Al": 0.0, "Dy": 0.0}, "threshold_shift_V": -0.268, "largest_force_left_eV_per_angstrom": 0.082, "dopants": {"Al": {"effective_coordination_number": 4.33, "oxygen_bond_angstrom": 1.806, "share_of_its_oxygens_on_Si": 0.5, "share_of_its_oxygens_on_Hf": 0.36}, "Dy": {"effective_coordination_number": 5.09, "oxygen_bond_angstrom": 2.253, "share_of_its_oxygens_on_Si": 0.45, "share_of_its_oxygens_on_Hf": 0.59}}, "Si_O_Si_bridges": 40, "oxygens_on_one_Si": 16, "O_O_bonds": 0}, "HSE06_on_that_structure": {"vacuum_step_hafnia_less_silica_eV": -0.785, "slab_gap_eV": 5.524}, "structure_from_the_learned_potentials": {"cell_angstrom": [10.5, 10.5, 29.0], "elements": "O Si Si Si O O O Si O O O O O O O Si O O Si Si O O Si O O Si O O Si O Si O Si O Si O O O Si O O O O O Si Si O O O Si O O O O Si O O Si O O O O O Si O Si O Si Si Si O O O O Hf O O O Hf Hf O Hf O Hf Hf O O Hf O O O O Hf O O O O Hf Hf O O O Hf O O Hf O O O O Hf O Hf Hf O O Hf Hf Hf O O O O O O O O O Hf O O Hf Hf Hf Hf O O O O Hf O O O O O O O O O Al O Al O O O Dy O Dy Dy Dy O Al Al O", "tags": "00010101100101010011101101110001011110000001000010010101011110101100010112121211111222221212111212222222112122211212121121221211112122121122211111111111111111111111", "positions_angstrom": [[7.743, 0.365, 5.788], [9.655, 6.299, 8.407], [7.18, 1.645, 6.663], [8.525, 5.963, 11.229], [1.966, 5.513, 5.99], [2.575, 3.409, 9.971], [10.245, 7.582, 7.622], [1.797, 9.878, 10.559], [2.426, 0.992, 10.892], [6.762, 8.245, 5.594], [7.498, 1.3, 8.241], [8.627, 9.858, 12.531], [8.402, 5.485, 7.756], [5.404, 7.479, 15.406], [0.429, 5.288, 8.329], [5.553, 0.689, 14.198], [3.124, 0.401, 7.015], [3.268, 7.054, 7.753], [9.919, 0.348, 12.339], [1.354, 5.019, 13.236], [5.156, 4.174, 11.387], [9.973, 4.476, 6.037], [5.437, 5.774, 11.316], [5.056, 6.349, 12.792], [5.882, 6.712, 7.581], [0.626, 9.137, 16.666], [6.216, 8.686, 12.491], [7.129, 10.136, 10.38], [1.796, 0.036, 7.885], [5.55, 1.588, 6.464], [4.544, 6.226, 8.339], [0.25, 10.22, 11.007], [3.195, 3.532, 8.431], [9.314, 6.621, 9.945], [9.785, 3.222, 11.678], [8.926, 5.377, 17.598], [8.737, 4.336, 11.248], [1.057, 1.199, 8.779], [6.973, 10.341, 8.79], [4.412, 6.795, 5.454], [4.245, 4.676, 7.957], [9.366, 8.758, 5.603], [4.045, 2.17, 8.54], [1.602, 6.288, 12.233], [7.913, 9.271, 6.183], [8.308, 4.665, 6.359], [7.144, 5.593, 5.556], [2.264, 9.379, 8.93], [2.802, 4.336, 13.469], [2.872, 6.86, 6.175], [5.365, 10.351, 8.432], [4.63, 6.348, 9.962], [7.734, 9.245, 7.832], [2.394, 8.774, 11.548], [6.051, 6.814, 5.969], [0.204, 2.846, 10.419], [7.751, 3.126, 6.333], [7.086, 9.921, 12.012], [0.379, 0.739, 13.543], [3.114, 3.754, 16.104], [0.586, 8.314, 13.528], [1.903, 3.441, 7.419], [6.963, 6.162, 10.951], [0.908, 4.65, 6.896], [0.328, 3.812, 12.803], [1.951, 7.816, 12.824], [0.64, 10.018, 6.914], [0.274, 8.526, 6.422], [4.538, 0.976, 7.582], [1.528, 2.104, 10.016], [1.712, 7.989, 5.785], [6.322, 0.706, 12.769], [8.862, 7.497, 19.26], [2.212, 5.746, 21.724], [10.057, 2.285, 19.395], [10.186, 2.25, 21.518], [1.489, 7.863, 16.275], [2.213, 9.246, 21.727], [4.814, 2.152, 19.404], [2.042, 4.032, 17.751], [3.527, 5.953, 17.54], [10.016, 5.738, 19.424], [8.734, 2.524, 17.836], [3.679, 9.245, 23.125], [6.343, 0.502, 22.023], [7.459, 2.253, 21.725], [4.931, 5.751, 21.54], [6.343, 7.5, 22.023], [6.109, 0.492, 19.81], [4.974, 0.499, 23.497], [0.897, 5.81, 17.77], [7.789, 4.002, 23.541], [9.933, 9.199, 19.418], [4.419, 1.88, 14.094], [0.832, 4.02, 19.754], [7.456, 9.252, 21.728], [3.59, 0.396, 19.759], [3.679, 2.244, 23.125], [8.936, 2.25, 23.105], [10.228, 7.5, 23.472], [7.788, 0.503, 23.54], [10.184, 5.749, 21.518], [3.678, 5.745, 23.122], [4.931, 9.25, 21.541], [0.894, 7.331, 19.865], [2.265, 0.508, 18.291], [2.531, 7.494, 23.541], [8.85, 0.327, 19.042], [2.531, 3.995, 23.54], [4.974, 7.496, 23.498], [1.099, 0.495, 22.006], [6.43, 9.368, 17.394], [7.654, 0.79, 17.34], [1.099, 3.995, 22.003], [0.796, 0.574, 19.903], [2.53, 0.495, 23.546], [4.827, 5.786, 19.327], [8.936, 5.749, 23.105], [7.464, 4.071, 18.359], [6.066, 3.969, 19.907], [10.229, 3.997, 23.473], [8.858, 0.748, 15.896], [10.226, 0.5, 23.473], [4.974, 3.999, 23.499], [6.101, 7.584, 19.891], [4.932, 2.252, 21.542], [5.659, 4.327, 15.543], [0.361, 3.828, 16.258], [2.27, 7.398, 18.192], [3.637, 3.912, 19.14], [2.214, 2.244, 21.727], [5.014, 9.228, 19.415], [1.098, 7.496, 22.003], [8.935, 9.25, 23.105], [4.848, 2.683, 16.07], [7.458, 5.75, 21.726], [1.206, 9.228, 18.322], [8.798, 4.063, 19.849], [7.789, 7.5, 23.54], [6.343, 4.001, 22.024], [10.184, 9.25, 21.518], [1.261, 0.08, 16.297], [6.192, 2.461, 17.787], [6.332, 5.76, 17.994], [3.794, 1.667, 17.594], [4.903, 9.757, 14.623], [9.03, 6.558, 12.611], [9.592, 8.94, 17.164], [9.128, 1.803, 12.055], [5.041, 8.99, 16.273], [1.138, 2.171, 18.006], [9.95, 7.062, 13.965], [3.8, 9.132, 17.574], [3.239, 7.756, 13.804], [9.172, 6.787, 15.525], [7.81, 7.362, 17.221], [3.653, 7.515, 19.633], [3.798, 2.904, 12.186], [0.126, 1.766, 15.44], [4.061, 5.655, 15.162], [6.266, 1.162, 15.583], [5.042, 7.985, 13.598], [10.262, 5.477, 16.23], [0.652, 5.741, 14.524]]}, "structure_after_r2SCAN": {"cell_angstrom": [10.5, 10.5, 29.0], "elements": "O Si Si Si O O O Si O O O O O O O Si O O Si Si O O Si O O Si O O Si O Si O Si O Si O O O Si O O O O O Si Si O O O Si O O O O Si O O Si O O O O O Si O Si O Si Si Si O O O O Hf O O O Hf Hf O Hf O Hf Hf O O Hf O O O O Hf O O O O Hf Hf O O O Hf O O Hf O O O O Hf O Hf Hf O O Hf Hf Hf O O O O O O O O O Hf O O Hf Hf Hf Hf O O O O Hf O O O O O O O O O Al O Al O O O Dy O Dy Dy Dy O Al Al O", "tags": "00010101100101010011101101110001011110000001000010010101011110101100010112121211111222221212111212222222112122211212121121221211112122121122211111111111111111111111", "positions_angstrom": [[7.743, 0.365, 5.788], [9.655, 6.299, 8.407], [7.18, 1.645, 6.663], [8.464, 5.904, 11.125], [1.966, 5.513, 5.99], [2.55, 3.406, 9.958], [10.245, 7.582, 7.622], [1.793, 9.876, 10.523], [2.39, 1.001, 10.872], [6.762, 8.245, 5.594], [7.498, 1.3, 8.241], [8.664, 9.775, 12.481], [8.402, 5.485, 7.756], [5.466, 7.327, 15.186], [0.429, 5.288, 8.329], [5.481, 0.498, 13.95], [3.124, 0.401, 7.015], [3.268, 7.054, 7.753], [9.904, 0.308, 12.212], [1.339, 4.954, 12.98], [5.192, 4.052, 11.153], [9.973, 4.476, 6.037], [5.442, 5.648, 11.186], [5.105, 6.157, 12.686], [5.882, 6.712, 7.581], [0.625, 8.979, 16.332], [6.304, 8.502, 12.36], [7.209, 10.04, 10.325], [1.796, 0.036, 7.885], [5.55, 1.588, 6.464], [4.544, 6.226, 8.339], [0.224, 10.165, 10.89], [3.195, 3.532, 8.431], [9.317, 6.623, 9.929], [9.7, 3.172, 11.539], [8.934, 5.199, 17.259], [8.642, 4.275, 11.114], [1.057, 1.199, 8.779], [6.973, 10.341, 8.79], [4.412, 6.795, 5.454], [4.245, 4.676, 7.957], [9.366, 8.758, 5.603], [4.045, 2.17, 8.54], [1.566, 6.243, 11.989], [7.913, 9.271, 6.183], [8.308, 4.665, 6.359], [7.144, 5.593, 5.556], [2.264, 9.379, 8.93], [2.786, 4.252, 13.16], [2.872, 6.86, 6.175], [5.365, 10.351, 8.432], [4.569, 6.342, 9.949], [7.734, 9.245, 7.832], [2.442, 8.785, 11.485], [6.051, 6.814, 5.969], [0.137, 2.856, 10.278], [7.751, 3.126, 6.333], [7.14, 9.774, 11.926], [0.416, 0.76, 13.339], [3.148, 3.599, 15.766], [0.596, 8.257, 13.337], [1.903, 3.441, 7.419], [6.927, 6.109, 10.763], [0.908, 4.65, 6.896], [0.256, 3.784, 12.626], [1.966, 7.73, 12.66], [0.64, 10.018, 6.914], [0.274, 8.526, 6.422], [4.538, 0.976, 7.582], [1.49, 2.116, 9.996], [1.712, 7.989, 5.785], [6.295, 0.549, 12.565], [8.882, 7.317, 18.898], [2.249, 5.562, 21.335], [10.078, 2.1, 19.011], [10.222, 2.067, 21.128], [1.492, 7.708, 15.944], [2.25, 9.063, 21.338], [4.836, 1.971, 19.041], [2.042, 3.882, 17.394], [3.528, 5.781, 17.193], [10.028, 5.566, 19.062], [8.786, 2.346, 17.411], [3.715, 9.062, 22.735], [6.38, 0.319, 21.633], [7.495, 2.07, 21.336], [4.967, 5.568, 21.151], [6.38, 7.316, 21.633], [6.144, 0.323, 19.43], [5.01, 0.316, 23.108], [0.907, 5.672, 17.428], [7.826, 3.819, 23.152], [9.938, 9.027, 19.046], [4.369, 1.695, 13.847], [0.864, 3.846, 19.356], [7.492, 9.068, 21.338], [3.613, 0.226, 19.407], [3.715, 2.061, 22.735], [8.972, 2.067, 22.716], [10.264, 7.317, 23.082], [7.824, 0.32, 23.151], [10.22, 5.566, 21.128], [3.714, 5.562, 22.733], [4.967, 9.067, 21.152], [0.915, 7.16, 19.497], [2.292, 0.329, 17.935], [2.567, 7.311, 23.151], [8.878, 0.184, 18.696], [2.567, 3.812, 23.151], [5.01, 7.313, 23.108], [1.135, 0.312, 21.616], [6.416, 9.201, 17.108], [7.651, 0.607, 17.0], [1.135, 3.812, 21.613], [0.828, 0.411, 19.52], [2.567, 0.311, 23.156], [4.843, 5.598, 18.95], [8.972, 5.566, 22.715], [7.497, 3.881, 17.994], [6.1, 3.787, 19.532], [10.266, 3.814, 23.084], [8.796, 0.526, 15.524], [10.263, 0.316, 23.084], [5.01, 3.815, 23.109], [6.144, 7.402, 19.484], [4.968, 2.069, 21.152], [5.688, 4.139, 15.138], [0.393, 3.726, 15.935], [2.285, 7.244, 17.851], [3.668, 3.736, 18.771], [2.25, 2.06, 21.337], [5.048, 9.051, 19.049], [1.134, 7.313, 21.613], [8.971, 9.066, 22.716], [4.866, 2.535, 15.757], [7.494, 5.567, 21.336], [1.212, 9.059, 17.977], [8.83, 3.857, 19.479], [7.825, 7.316, 23.15], [6.38, 3.818, 21.634], [10.22, 9.066, 21.128], [1.25, -0.082, 15.962], [6.219, 2.297, 17.432], [6.336, 5.546, 17.612], [3.81, 1.496, 17.246], [4.822, 9.568, 14.34], [8.939, 6.491, 12.509], [9.588, 8.808, 16.831], [9.072, 1.732, 11.894], [5.036, 8.841, 15.988], [1.149, 1.993, 17.601], [9.966, 7.003, 13.763], [3.782, 8.986, 17.245], [3.263, 7.554, 13.604], [9.174, 6.67, 15.282], [7.762, 7.185, 16.914], [3.686, 7.338, 19.273], [3.825, 2.784, 11.981], [0.065, 1.647, 15.282], [4.086, 5.498, 14.868], [6.214, 0.925, 15.324], [5.078, 7.821, 13.413], [10.271, 5.358, 15.928], [0.693, 5.685, 14.285]]}, "notes_on_the_results": {"known_limit": "Where our DFT code holds a lanthanide's 4f shell in the core, it uses pslibrary's PAW files with an added f projector. That projector was set by agreement with VASP, so a repeat in VASP isn't wholly independent. "}, "run_times": ["melt and quench of 2 cells with the learned potential PET-MAD, 64 runs (164 atoms): 2,225 to 6,183 s each on 4 vCPUs (AMD EPYC, Intel Xeon).", "r²SCAN relaxation in our DFT code, 128 runs (164 atoms): 113 to 864 s each on 16 vCPUs (AMD EPYC, Intel Xeon).", "HSE06 single point in our DFT code, 4 runs (164 atoms): 510 to 821 s each on 16 vCPUs (AMD EPYC, Intel Xeon)."]}